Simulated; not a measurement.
{"formula": "Hf4TiRh5", "space_group": "P4/mmm", "property": "orbital make-up of the electronic states", "method": {"name": "r²SCAN, with Löwdin's projections of the states", "program": "our DFT code", "known_error": "In our tests on 61 crystals, our DFT code and VASP agreed within 0.05 eV on a centre and 1 point on a share nine times in ten, but another choice of orbitals often changes a share by 10 to 60% of itself, and typically moves a centre by 0.1 eV, or by 0.3 for an early metal's d and 0.7 for a metal's p."}, "notes": ["Our DFT code projects the states on free atoms' orbitals, made orthogonal by Löwdin's method, and our own script averages over energy, so counts and shares are approximate.", "A shell's centre is the mean energy of the middle 80% of its filled states, over all its element's atoms, and its marks are the means around their 10% and 90% points. Its count includes its share of the bonds, so a formally empty shell has one too.", "Energies are from the Fermi level, and states are counted down to −12 eV, or −17 for Hf 5d and Ti 3d. A shell may have gaps between its marks, so its centre is a mean and needn't be a level. Weight in a distant band can pull a mark far out, and the centre too.", "Densities of states are of both spins, and are converged to about 5%, except beside narrow peaks and in dips. Those at the Fermi level are averaged over about 0.1 eV, so beside a steep edge they take in its tail.", "The rest of the states lies in shells that aren't named, such as most elements' outer s, or in no orbital, as between the atoms. Most metals' empty p shells aren't projected on, so their neighbours' counts and shares take in part of that weight.", "These states are calculated without spin–orbit coupling, which would split Hf 5d."], "structure": {"cell": {"a": 3.195, "c": 16.38}, "sites": [["Hf", "2g", 0, 0, 0.1921], ["Hf", "2g", 0, 0, 0.3968], ["Ti", "1a", 0, 0, 0], ["Rh", "1d", 0.5, 0.5, 0.5], ["Rh", "2h", 0.5, 0.5, 0.0906], ["Rh", "2h", 0.5, 0.5, 0.2925]], "relaxed_in": "r²SCAN", "starting_structure": "a calculated one from the Alexandria database"}, "values": {"filled_shells": {"Hf 5d": {"electrons_per_atom": 2.9, "centre_eV": -3.32, "lower_mark_eV": -5.2, "upper_mark_eV": -0.6}, "Ti 3d": {"electrons_per_atom": 2.7, "centre_eV": -2.68, "lower_mark_eV": -4.8, "upper_mark_eV": -0.2}, "Rh 4d": {"electrons_per_atom": 8.3, "centre_eV": -3.46, "lower_mark_eV": -4.9, "upper_mark_eV": -1.7}}, "states_at_the_fermi_level_per_eV_per_atom": 0.88, "mean_states_per_eV_per_atom_in_ranges_from_the_fermi_level": {"−1.5 to 0 eV": 0.45, "−0.3 to 0 eV": 0.86, "0 to 0.3 eV": 1.04, "0 to 1.5 eV": 1.25}, "shares_at_the_fermi_level_percent": {"Rh 4d": 38, "Hf 5d": 34, "Ti 3d": 15, "the rest": 13}, "states_at_the_fermi_level_per_eV_per_atom_of_its_element": {"Hf 5d": 0.74, "Ti 3d": 1.34, "Rh 4d": 0.67}}, "ground_state": {"method": "r²SCAN", "program": "our DFT code", "energy_above_hull_meV_per_atom": 80, "magnetic_order": "none"}, "notes_on_the_results": {"notes": ["Within 1.5 eV of the Fermi level the density of states, per eV and atom and averaged over about 0.1 eV, is highest (1.43) at +1.10 eV. Within 1.5 eV of the Fermi level it is lowest (0.20) at −1.10 eV."]}, "run_times": {"this_property": ["Our DFT code, r²SCAN single point with density of states (10 atoms, 363 k-points, 1,764-point k-mesh for the density of states): 39 s on 16 vCPUs (Intel Xeon)."]}}